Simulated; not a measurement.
{"formula": "VOCl", "space_group": "Pmmn", "property": "the band gap in LAK, TASK, mTASK or HLE17, semilocal stand-ins for a hybrid", "method": {"name": "a meta-GGA made for gaps, starting from the crystal as relaxed in r²SCAN+U+rVV10 (U = 1 eV on V)", "program": "VASP 6.6.1", "settings": {"functional": "TASK"}, "run_in": "TASK", "in_general": "Each meta-GGA is self-consistent on the ground state's structure and magnetic order, without spin–orbit coupling. In our tests against measured gaps, mean errors for s–p semiconductors and wide-gap insulators were: TASK +0.1 and −0.5 eV, mTASK +0.4 and +0.5, LAK −0.2 and −2.4, HLE17 −0.3 and −1.7, and r²SCAN −0.6 and −2.5. All were low for oxides with empty d shells, and TASK averaged −0.7 in oxides and fluorides. VASP gives the levels, and our own scripts find the band edges. Any check in GPAW calls Libxc through a wrapper of our own for LAK and HLE17, and makes some of its PAW files afresh."}, "structure": {"origin_choice": 2, "cell": {"a": 3.31, "b": 3.753, "c": 7.917}, "sites": [["V", "2a", 0.25, 0.25, 0.1166], ["O", "2b", 0.25, 0.75, 0.0457], ["Cl", "2b", 0.25, 0.75, 0.6687]], "relaxed_in": "r²SCAN+U+rVV10 (U = 1 eV on V)", "starting_structure": "a measured one from the Crystallography Open Database"}, "values": {"band_gap_in_TASK_in_eV": 0.62, "excess_of_the_least_direct_gap_over_the_band_gap_in_TASK_in_eV": 0.04}, "notes_on_the_results": {"notes": ["Band gap in TASK, by VASP, on the structure and in the magnetic order that r²SCAN+U+rVV10 gave: 0.62 eV, indirect. The least direct gap is 0.67 eV. That is in the zone of the magnetic cell, which is twice as large as the crystal's primitive cell and folds its bands. It has no U, but was started by a run in r²SCAN with one, in the ground state's filling of the d orbitals, and kept that filling.", "Band gap in r²SCAN+U+rVV10 itself, by our DFT code in the ground state: 1.56 eV, indirect.", "Moments within atomic spheres in TASK: V 1.58 μB (r²SCAN+U+rVV10 has 1.51)."]}, "run_times": {"this_calculation": ["VASP, TASK ground state and band-edge search, including its r²SCAN+U start (12 atoms, 63 k-points, spin-polarised): 25 min on 16 vCPUs (AMD EPYC)."]}}